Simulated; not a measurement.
{"defect": "interstitial Ga", "place": "0.5 Å into the amorphous InGaZnO₄ from interface 2, amorphous InGaZnO₄ over amorphous SiO₂", "stack": "amorphous SiO₂ on amorphous InGaZnO₄ (model 2)", "series": ["interstitial Ga in a stack of amorphous SiO₂ on amorphous InGaZnO₄ (model 2), by its depth at interface 2, amorphous InGaZnO₄ over amorphous SiO₂"], "model": "The clean cell has 245 atoms and is 11.0 × 11.0 Å in the plane. It repeats 14 Å of amorphous InGaZnO₄ and 13 Å of amorphous SiO₂, with no vacuum. The periodic stack has 14 Å of amorphous InGaZnO₄ and 13 Å of amorphous SiO₂, with two abrupt interfaces and no hydrogen. Both glasses were melted and quenched together, with walls to keep their cations from mixing, on the learned potential NEP89, and then annealed on the learned potential PET-MAD, while a restraint kept the layers from polarising along the normal. This one was chosen from 8 that r²SCAN relaxed, by their energies, gaps, built-in fields and odd coordinations. r²SCAN aged it by keeping whichever of 280 local disturbances lowered it, and relaxed its atoms and its period at a fixed area. It is one model of many possible local structures.", "method": "Plane-wave PAW DFT in our DFT code, with waves that fade out about a cutoff of 510 eV and end at 561, the one k-point (¼, ¼, ¼) and 0.01 eV of Gaussian smearing. The meta-GGA r²SCAN and the screened hybrid HSE06 each relaxed all the atoms, at a fixed lattice. The learned potential PET-MAD, which knows no charge, relaxed 116 starts near this site and proposed 25 forms. Rough neutral single points, and then the relaxed states' orbitals, suggested which charges could be stable with the Fermi level between about -0.7 and 4.2 eV on HSE06's scale below. No charge past ±4 was tried, nor past ±2 in a cell that differs from the clean one only by an O atom or an added H. r²SCAN relaxed the likeliest forms, and some that were built by rule, with the charge +3, +2, +1 or 0. In each charge that it held, it also relaxed any new form among the lowest two that another learned potential found from those forms and 32 or more distortions. That search had two rounds, whose starts and forms are counted together, repeats included. The second had more and other distortions, and handed up to twice as many forms to r²SCAN. HSE06 relaxed the lowest of them and further starts, with the charge +3, +2 or +1. Each charge's lowest state was then solved again, in every functional, with a free spin and a search for lower electronic states. A charge counts only if it stays at the defect. Its periodic images are removed by this study's own solution of Komsa and Pasquarello's model, with a Gaussian charge and a fitted dipole between layers of calculated permittivity, lined up at the far atoms. As a check, HSE06 relaxed each state again in a cell of twice the area, without that search. A layer's band edges are calculated apart, in the same functional on a k-mesh, and lined up by the potential at its inner atoms. They are the bulk material's, and lack a thin layer's confinement, though a monolayer's are those of the lone sheet. A crystal's have r²SCAN's shift from spin–orbit coupling, which nothing else has, and a glass's lie in the tails of its bands. No energy has vibrations or temperature.", "known_errors": "Against 10 measured levels of dangling bonds at Si and SiC under SiO₂, HSE06 was 0.58 eV off on average (28% of the gap). That failed our check, as it did no better between like cases than predicting no change. On Si its +1/0 levels were on average 0.31 eV too low (28%), and its 0/−1 levels 0.13 eV too high (12%). On SiC those of a C adatom over a second-layer C, which may not be the measured centre, were 2.01 eV too high (62%). Against 46 measured levels of main-group defects in bulk crystals, placed in the middle of such stacks' channels, HSE06 gave a value for 43, and was 0.13 eV off on average (7% of the gap). That missed our marks, but beat predicting no change between like cases. Against 24 measured levels of transition metals placed likewise, HSE06 was 0.18 eV off on average (13% of the gap). That passed our check. Against 9 measured levels in insulators, which are less surely assigned, HSE06 gave a value for 7, and was 0.54 eV off on average (8% of the insulator's calculated gap), mostly too low. That missed our marks, but beat predicting no change between like cases. Against 36 measured valence offsets at insulators, HSE06 was 0.73 eV off on average (36% of their size), mostly too low. That missed our marks, but beat predicting no change between like cases. HSE06's isotropic hyperfine couplings were a median of 22% from 9 measured ones. That missed our marks, but beat predicting no change between like cases. This stack's HSE06 barrier for holes from amorphous InGaZnO₄ into amorphous SiO₂, as a mean over its interfaces, is 0.48 eV (30%) under one laboratory's measurement. A 4×4 k-mesh moved r²SCAN's formation energies of seven defects by up to 0.03 eV (about 1%) in a stack on Si that is 12 Å wide, and a Si vacancy's by 0.18 eV (about 5%) in one of 11 Å. The search for forms had one round unless the method says two, and it can miss a lower one, above all in a glass. After one round, a harder search put some charge over 0.1 eV lower in r²SCAN in 18 of 70 random defects, by 0.55 eV on average (19% of those formation energies) and up to 1.3. After two, a third round did so in 8 of 50 others, by 0.47 eV on average (23% of those formation energies) and up to 1.0. A state with fewer than two unpaired electrons had our DFT code's light search for lower electronic states, and its standard one lowered none of 180 such states. In 139 defects, VASP's r²SCAN levels on the same structures differed by 0.02 eV on average (0.8% of the first layer's HSE06 gap).", "notes": ["In HSE06 these atoms have left their sites in the clean stack, by up to 3.4 Å: in charge +3, Zn53; in charge +2, In22 and Zn42; in charge +1, In22. The energies and levels of such a charge include that rearrangement.", "In charge +1 the atoms ended in different forms in HSE06 and r²SCAN, so part of their difference is one of structure.", "In HSE06's charge +3 and +2 the added atom has pushed one of the stack's own over 2 Å away. The place given is the added atom's, and the trap may lie several Å from it.", "In HSE06's charge +2 and +1 the atoms that have moved or rebonded reach nearly or right across the cell, so that form may need its own periodic images. ", "A level within about 1 eV of an edge of amorphous InGaZnO₄ may be that of a carrier which the glass traps by itself, beside the defect.", "In charge +3 it lies 1.6 Å into the amorphous InGaZnO₄ from interface 2, amorphous InGaZnO₄ over amorphous SiO₂.", "At a level outside the gap of amorphous InGaZnO₄, one of the two charges would in time give its carrier to those bands. It stays at the defect here, since this thin cell's gap is wider or its own atoms hold it."], "conventions": "Edges, levels and orbitals count from each functional's own valence edge of amorphous InGaZnO₄, where that layer comes nearest to the defect. A formation energy has the Fermi level there, and exchanges atoms with α-Ga. A solid element has its r²SCAN structure, a dense k-mesh, and no spin unless it's Cr, Mn, Fe, Co or Ni. A hybrid's energy for a metal is a doubtful zero, as the program often warned there of an unstable state, and its search lowered Co and Ni by 0.1 to 0.3 eV an atom. Atoms keep their numbers in the clean stack. The near atoms' places count from the defect's centre, with z across the layers. Each is at its periodic image nearest that, so a bond may cross the cell's edge. An IAO charge is an atom's charge in our DFT code's intrinsic atomic orbitals. A distortion includes any shift of whole layers against each other, which so small a cell can exaggerate.", "band_edges_eV": {"HSE06": {"amorphous InGaZnO₄": {"valence": 0.0, "conduction": 2.62}, "amorphous SiO₂": {"valence": -0.73, "conduction": 6.74}}, "HISS": {"amorphous InGaZnO₄": {"valence": 0.0, "conduction": 3.55}, "amorphous SiO₂": {"valence": -0.87, "conduction": 7.67}}, "TASK": {"amorphous InGaZnO₄": {"valence": 0.0, "conduction": 2.47}, "amorphous SiO₂": {"valence": -0.93, "conduction": 7.56}}, "r²SCAN": {"amorphous InGaZnO₄": {"valence": 0.0, "conduction": 1.51}, "amorphous SiO₂": {"valence": -0.71, "conduction": 5.66}}}, "lowest held charges as the Fermi level rises through the gap of amorphous InGaZnO₄": {"HSE06": ["+3"], "HISS": ["+3", "+1"], "TASK": ["+3", "+1"], "r²SCAN": ["+3"]}, "charge_transition_levels": [{"charges": "+3/+2", "eV": {"HSE06": 3.82, "HISS": 4.52, "TASK": 2.86, "r²SCAN": 2.93}, "against amorphous InGaZnO₄": {"over the conduction edge": ["HSE06", "HISS", "TASK", "r²SCAN"]}, "in_HSE06": {"both_charges_can_be_the_lowest": false, "mass_weighted_distortion_angstrom_root_u": 54.1, "note": "The two charges differ in their bonds, so the distortion and any relaxation energy include that rebonding, which may have a barrier.", "from the edges of amorphous InGaZnO₄, eV": {"over_valence": 3.82, "under_conduction": -1.2}, "from the edges of amorphous SiO₂, eV": {"over_valence": 4.55, "under_conduction": 2.92}, "at the fixed atoms of charge +2": {"relaxation_energy_eV": 3.6}}}, {"charges": "+3/+1", "eV": {"HSE06": 2.84, "HISS": 3.4, "TASK": 2.07, "r²SCAN": 2.02}, "against amorphous InGaZnO₄": {"over the conduction edge": ["HSE06", "r²SCAN"], "in the gap": ["HISS", "TASK"]}, "in_HSE06": {"both_charges_can_be_the_lowest": true, "mass_weighted_distortion_angstrom_root_u": 46.0, "note": "The two charges differ in their bonds, so the distortion and any relaxation energy include that rebonding, which may have a barrier.", "from the edges of amorphous InGaZnO₄, eV": {"over_valence": 2.84}, "from the edges of amorphous SiO₂, eV": {"over_valence": 3.57, "under_conduction": 3.9}}}, {"charges": "+2/+1", "eV": {"HSE06": 1.86, "HISS": 2.28, "TASK": 1.28, "r²SCAN": 1.1}, "against amorphous InGaZnO₄": {"in the gap": ["HSE06", "HISS", "TASK", "r²SCAN"]}, "in_HSE06": {"both_charges_can_be_the_lowest": false, "mass_weighted_distortion_angstrom_root_u": 23.4, "note": "The two charges differ in their bonds, so the distortion and any relaxation energy include that rebonding, which may have a barrier.", "from the edges of amorphous InGaZnO₄, eV": {"over_valence": 1.86, "under_conduction": 0.76}, "from the edges of amorphous SiO₂, eV": {"over_valence": 2.59, "under_conduction": 4.88}, "at the fixed atoms of charge +2": {"vertical_level_eV": 3.14, "relaxation_energy_eV": 1.28}, "at the fixed atoms of charge +1": {"vertical_level_eV": 0.13, "relaxation_energy_eV": 1.73}}}], "U = E(q+1) + E(q−1) − 2E(q), in eV, by q": {"+2": {"r²SCAN": -1.83}}, "charge_states": [{"charge": "+3", "formation_energy_eV": {"HSE06": -8.25, "HISS": -10.0, "r²SCAN": -5.7}, "in_HSE06": {"net_spin_moment_mu_B": 0, "atoms": [{"atom": "Ga246", "bonds_angstrom": {"O227": 1.879, "O135": 1.909, "O92": 1.999, "O68": 2.044, "O139": 2.102}, "iao_charge": 1.07}, {"atom": "Ga8", "bonds_angstrom": {"O70": 1.846, "O85": 1.865, "O69": 1.874, "O238": 1.901}, "bond_angles_degrees": [86.2, 100.4, 109.3, 110.1, 113.3, 136.8], "iao_charge": 1.03, "iao_charge_in_the_clean_stack": 1.0}, {"atom": "O188", "bonds_angstrom": {"Zn53": 1.978, "Zn46": 2.069, "Zn54": 2.073, "In35": 2.1}, "bond_angles_degrees": [81.3, 84.0, 90.3, 101.8, 129.7, 171.6], "iao_charge": -1.17, "iao_charge_in_the_clean_stack": -1.01}, {"atom": "In22", "bonds_angstrom": {"O206": 2.021, "O227": 2.108, "O209": 2.117, "O83": 2.249, "O81": 2.349}, "iao_charge": 1.29, "iao_charge_in_the_clean_stack": 1.26}, {"atom": "O92", "bonds_angstrom": {"Si146": 1.645, "Ga246": 1.999, "Zn50": 2.039}, "bond_angles_degrees": [99.6, 105.5, 140.8], "iao_charge": -0.94, "iao_charge_in_the_clean_stack": -1.03}, {"atom": "In40", "bonds_angstrom": {"O215": 2.039, "O82": 2.138, "O122": 2.162, "O181": 2.2, "O78": 2.28}, "iao_charge": 1.26, "iao_charge_in_the_clean_stack": 1.24}, {"atom": "O214", "bonds_angstrom": {"Ga1": 1.826, "Zn57": 1.896, "Zn52": 1.961}, "bond_angles_degrees": [104.4, 108.6, 121.8], "iao_charge": -1.07, "iao_charge_in_the_clean_stack": -1.04}, {"atom": "Zn45", "bonds_angstrom": {"O228": 1.912, "O72": 1.939, "O189": 2.15, "O63": 2.204}, "bond_angles_degrees": [77.3, 79.7, 93.4, 109.9, 168.7, 170.4], "iao_charge": 1.5, "iao_charge_in_the_clean_stack": 1.5}], "new_bonds_angstrom": {"In40–O78": 2.28, "Zn53–O88": 1.95, "Zn53–O187": 2.07, "Zn59–O131": 2.24, "O68–Ga246": 2.04, "O92–Ga246": 2.0, "O135–Ga246": 1.91, "O139–Ga246": 2.1, "O227–Ga246": 1.88}, "broken_bonds_angstrom": {"Ga8–O188": 2.99, "In22–O92": 2.66, "In40–O214": 2.83, "Zn45–O187": 2.88, "Zn53–O68": 4.39, "Zn53–O135": 3.75, "Zn53–O227": 3.53, "Zn57–O88": 2.68, "Zn59–O109": 2.55}, "largest_move_of_a_host_atom_angstrom": {"within 5 Å": 3.4, "beyond": 0.47}, "included_correction_for_periodic_images_eV": 0.32, "near_atoms_angstrom": {"In22": [-0.32, 0.58, -0.55], "O227": [-1.31, -0.76, 0.74], "O81": [1.17, 0.59, 1.27], "O92": [0.95, -1.75, -0.43], "Ga246": [-0.29, -2.31, 1.04], "O209": [-1.69, 1.94, 0.32], "O83": [1.17, 2.2, -0.98], "O206": [-1.02, 0.52, -2.45], "Zn50": [2.44, -0.93, 0.69], "Ga9": [2.2, 1.99, 0.6], "O135": [0.98, -1.83, 2.37], "In35": [-2.81, 0.58, 1.49], "O103": [3.23, 0.52, -0.4], "Ga14": [1.25, -0.07, 3.1], "Si146": [1.69, -2.35, -1.77], "O198": [-3.17, -0.46, -1.47], "Zn54": [-0.77, 3.07, 1.83], "O108": [2.73, -1.24, -2.3], "O189": [1.25, 3.35, 1.56], "O188": [-2.02, 1.86, 2.95], "O68": [-2.12, -3.13, 1.42], "Zn53": [0.3, 4.09], "O139": [0.41, -4.28, 1.28], "Zn45": [1.71, 3.66, 3.64], "Zn46": [-1.19, 2.87, 4.56], "O228": [-0.12, 4.21, 3.6], "O72": [3.54, 3.14, 4.0], "O69": [-4.96, 1.77, 3.3], "Ga8": [-4.34, 3.32, 4.15], "O85": [-2.78, 3.86, 5.03], "O70": [-4.86, 4.6, 2.93], "O63": [2.02, 4.37, 5.7], "Ga1": [-2.31, 0.28, 7.11], "Zn57": [-3.36, 3.02, 6.86], "O238": [-5.19, 3.49, 5.84], "O214": [-2.89, 1.69, 8.13], "Zn52": [2.02, 9.55], "O215": [5.07, 0.27, 8.52], "In40": [-4.51, 0.31, 9.99], "O122": [-3.52, -1.48, 10.69], "O181": [-2.73, 1.15, 10.96], "O82": [-5.32, 2.11, 10.81], "O78": [4.95, -0.65, 11.37]}}, "change of HSE06's formation energy in a cell of twice the area, eV": 0.08, "higher_forms_without_the_electronic_search": {"r²SCAN": [{"eV_higher": 0.08, "net_spin_moment_mu_B": 0, "new_bonds_angstrom": {"Zn53–O88": 1.93, "Zn53–O187": 2.02, "Zn53–O188": 2.08, "Zn59–O131": 2.18, "O68–Ga246": 2.0, "O92–Ga246": 1.99, "O135–Ga246": 1.9, "O139–Ga246": 2.19, "O227–Ga246": 1.89}, "broken_bonds_angstrom": {"In22–O92": 2.64, "In40–O214": 2.67, "Zn45–O187": 3.13, "Zn53–O68": 4.44, "Zn53–O135": 3.86, "Zn53–O227": 3.51, "Zn57–O88": 2.56, "Zn59–O109": 2.6}}, {"eV_higher": 1.77, "net_spin_moment_mu_B": 0, "new_bonds_angstrom": {"In35–O69": 2.21, "Zn59–O131": 2.14, "O92–Ga246": 1.84, "O124–Ga246": 2.11, "O135–Ga246": 2.07, "O139–Ga246": 1.9, "O227–Ga246": 1.92}, "broken_bonds_angstrom": {"In22–O92": 2.9, "In35–O227": 3.51, "In37–O139": 3.01, "Zn53–O68": 2.52, "Zn59–O109": 2.73}}, {"eV_higher": 2.12, "net_spin_moment_mu_B": 0, "new_bonds_angstrom": {"In22–O176": 2.03, "Zn42–O70": 2.21, "Zn46–O88": 2.17, "Zn47–O103": 2.07, "Zn53–O139": 2.2, "O81–Ga246": 1.9, "O92–Ga246": 1.88, "O209–Ga246": 1.85, "O227–Ga246": 1.8}, "broken_bonds_angstrom": {"Ga8–O188": 2.77, "Ga9–O103": 2.45, "In22–O81": 4.3, "In22–O83": 2.93, "In22–O92": 4.35, "In22–O227": 4.39, "In35–O209": 2.77, "In37–O139": 2.91, "Zn42–O176": 4.34, "Zn42–O209": 3.3, "Zn46–O188": 2.37, "Zn57–O88": 2.61, "Zn59–O109": 2.57}}, {"eV_higher": 2.61, "net_spin_moment_mu_B": 0, "new_bonds_angstrom": {"In22–O176": 2.12, "Zn47–O103": 2.09, "Zn50–O129": 2.13, "Zn53–O139": 2.11, "O81–Ga246": 1.82, "O92–Ga246": 1.78, "O135–Ga246": 2.02, "O227–Ga246": 1.76}, "broken_bonds_angstrom": {"Ga9–O103": 2.41, "Ga16–O129": 2.61, "In22–O81": 3.53, "In22–O92": 4.13, "In22–O227": 3.87, "Zn42–O176": 3.34, "Zn45–O189": 2.98, "Zn50–O81": 2.58, "Zn50–O135": 2.65, "Zn59–O109": 2.59}}]}}, {"charge": "+2", "formation_energy_eV": {"HSE06": -4.43, "HISS": -5.48, "r²SCAN": -2.76}, "in_HSE06": {"net_spin_moment_mu_B": 1, "atoms": [{"atom": "Ga246", "bonds_angstrom": {"O227": 1.84, "O209": 1.937, "O92": 1.947, "O81": 2.037, "O206": 2.074}, "iao_charge": 1.1}, {"atom": "In22", "bonds_angstrom": {"O209": 2.103, "O176": 2.132, "O206": 2.265}, "bond_angles_degrees": [75.8, 87.8, 115.4], "iao_charge": 0.9, "iao_charge_in_the_clean_stack": 1.26}, {"atom": "Ga8", "bonds_angstrom": {"O85": 1.841, "O69": 1.868, "O70": 1.88, "O238": 1.887}, "bond_angles_degrees": [87.8, 96.7, 109.3, 109.9, 115.7, 138.3], "iao_charge": 0.96, "iao_charge_in_the_clean_stack": 1.0}, {"atom": "O188", "bonds_angstrom": {"Zn42": 1.983, "In35": 2.064, "Zn54": 2.084, "Zn46": 2.241}, "bond_angles_degrees": [83.9, 90.8, 97.4, 105.6, 123.4, 138.9], "iao_charge": -1.1, "iao_charge_in_the_clean_stack": -1.01}, {"atom": "Ga9", "bonds_angstrom": {"O83": 1.809, "O121": 1.831, "O189": 1.838, "O81": 1.84}, "bond_angles_degrees": [101.6, 105.1, 107.8, 108.0, 116.1, 117.2], "iao_charge": 1.03, "iao_charge_in_the_clean_stack": 1.05}, {"atom": "O103", "bonds_angstrom": {"Si166": 1.617, "Zn50": 2.051, "Zn47": 2.06}, "bond_angles_degrees": [107.5, 118.1, 132.6], "iao_charge": -1.1, "iao_charge_in_the_clean_stack": -1.0}, {"atom": "O81", "bonds_angstrom": {"Ga9": 1.84, "Ga14": 2.036, "Ga246": 2.037, "Zn50": 2.057}, "bond_angles_degrees": [89.6, 96.7, 103.5, 110.7, 119.5, 126.3], "iao_charge": -0.86, "iao_charge_in_the_clean_stack": -0.89}, {"atom": "O83", "bonds_angstrom": {"Si142": 1.587, "Ga9": 1.809}, "bond_angles_degrees": [123.6], "iao_charge": -0.88, "iao_charge_in_the_clean_stack": -0.85}], "new_bonds_angstrom": {"In22–O176": 2.13, "Zn42–O70": 2.18, "Zn46–O88": 2.2, "Zn47–O103": 2.06, "Zn53–O139": 2.16, "O81–Ga246": 2.04, "O92–Ga246": 1.95, "O206–Ga246": 2.07, "O209–Ga246": 1.94, "O227–Ga246": 1.84}, "broken_bonds_angstrom": {"Ga8–O188": 2.66, "Ga9–O103": 2.66, "In22–O81": 4.45, "In22–O83": 3.6, "In22–O92": 4.84, "In22–O227": 4.23, "Zn42–O176": 4.34, "Zn42–O209": 3.13, "Zn53–O73": 2.48}, "largest_move_of_a_host_atom_angstrom": {"within 5 Å": 2.79, "beyond": 0.93}, "hirshfeld_spins": {"In22": 0.61}, "hyperfine_couplings_MHz": [{"atom": "In22", "isotope": "In-115", "isotropic": 9890.6, "principal_values": [9785.2, 9794.8, 10091.8]}, {"atom": "O176", "isotope": "O-17", "isotropic": -70.8, "principal_values": [-90.4, -61.1, -61.0]}, {"atom": "O209", "isotope": "O-17", "isotropic": -41.6, "principal_values": [-69.7, -27.7, -27.4]}, {"atom": "O206", "isotope": "O-17", "isotropic": -30.7, "principal_values": [-48.1, -22.0, -21.8]}], "localised_orbitals": [{"eV": 0.81, "spin": "up", "filling": 1.0, "share_on_the_near_atoms": 0.71, "largest_shares": {"In22": 0.55, "O209": 0.09}}], "included_correction_for_periodic_images_eV": 0.24, "near_atoms_angstrom": {"Ga246": [-0.25, 0.18, -0.24], "O92": [1.05, -1.2, -0.7], "O81": [1.15, 0.64, 1.17], "O227": [-1.37, -0.87, 0.79], "O209": [-1.25, 1.75, 0.3], "O206": [-1.0, 0.61, -2.12], "Zn50": [2.49, -0.83, 0.66], "Zn53": [-0.51, -2.44], "Ga9": [2.02, 2.19, 0.73], "O135": [1.13, -1.72, 2.32], "In35": [-2.73, 0.47, 1.56], "O83": [1.8, 2.48, -1.04], "Si146": [1.71, -2.01, -1.94], "Ga14": [1.18, -0.02, 3.1], "O198": [-3.06, -0.67, -1.45], "In22": [-1.77, 2.65, -1.52], "O103": [3.62, 0.45, -0.48], "Zn54": [-0.85, 3.18, 1.82], "O108": [2.82, -1.04, -2.62], "O189": [1.13, 3.52, 1.64], "O176": [-0.27, 4.12, -1.13], "O188": [-2.56, 2.26, 2.59], "Si166": [3.85, 0.07, -2.04], "Si142": [1.25, 3.84, -1.65], "O121": [3.73, 2.4, 1.37], "Zn42": [-3.71, 3.35, 1.4], "Zn47": [4.96, 1.94, 0.0], "Zn46": [-1.49, 2.45, 4.55], "O69": [-5.08, 1.79, 3.34], "Ga8": [-4.39, 3.29, 4.22], "O85": [-2.85, 3.79, 5.09], "O70": [-4.8, 4.53, 2.87], "O238": [-5.31, 3.52, 5.85]}}, "higher_forms_without_the_electronic_search": {"r²SCAN": [{"eV_higher": 0.51, "net_spin_moment_mu_B": 1, "new_bonds_angstrom": {"In22–Zn42": 2.7, "In22–O176": 2.11, "Zn47–O103": 2.08, "Zn53–O139": 2.27, "O81–Ga246": 1.91, "O92–Ga246": 1.9, "O209–Ga246": 1.86, "O227–Ga246": 1.81}, "broken_bonds_angstrom": {"Ga9–O103": 2.49, "In22–O81": 4.51, "In22–O83": 3.49, "In22–O92": 4.6, "In22–O227": 4.36, "In35–O209": 2.57, "In37–O139": 2.82, "Zn42–O176": 3.39, "Zn42–O209": 2.89}}, {"eV_higher": 0.66, "net_spin_moment_mu_B": 1, "new_bonds_angstrom": {"In22–O176": 2.14, "In22–Ga246": 2.68, "Zn47–O103": 2.15, "O81–Ga246": 1.9, "O92–Ga246": 1.86, "O227–Ga246": 1.79}, "broken_bonds_angstrom": {"In22–O81": 3.58, "In22–O92": 4.05, "In22–O227": 3.71, "In37–O139": 2.79, "Zn42–O176": 3.32, "Zn45–O189": 2.81}}]}}, {"charge": "+1", "formation_energy_eV": {"HSE06": -2.57, "HISS": -3.2, "r²SCAN": -1.66}, "in_HSE06": {"net_spin_moment_mu_B": 0, "atoms": [{"atom": "Ga246", "bonds_angstrom": {"O227": 1.832, "O92": 1.893, "O81": 1.946, "In22": 2.491}, "bond_angles_degrees": [91.2, 102.3, 107.0, 109.4, 111.4, 131.1], "iao_charge": 0.65}, {"atom": "Ga9", "bonds_angstrom": {"O83": 1.824, "O121": 1.842, "O189": 1.844, "O81": 1.861}, "bond_angles_degrees": [101.4, 103.8, 105.4, 109.5, 110.3, 124.1], "iao_charge": 1.02, "iao_charge_in_the_clean_stack": 1.05}, {"atom": "O103", "bonds_angstrom": {"Si166": 1.626, "Zn50": 2.042, "Zn47": 2.076}, "bond_angles_degrees": [109.4, 114.2, 123.4], "iao_charge": -1.08, "iao_charge_in_the_clean_stack": -1.0}, {"atom": "In22", "bonds_angstrom": {"O206": 1.996, "O209": 2.108, "O176": 2.176, "Ga246": 2.491}, "bond_angles_degrees": [81.2, 89.8, 112.9, 113.9, 121.4, 123.1], "iao_charge": 0.93, "iao_charge_in_the_clean_stack": 1.26}, {"atom": "O81", "bonds_angstrom": {"Ga9": 1.861, "Ga246": 1.946, "Ga14": 2.006, "Zn50": 2.077}, "bond_angles_degrees": [91.5, 91.8, 104.0, 109.8, 121.3, 125.9], "iao_charge": -0.85, "iao_charge_in_the_clean_stack": -0.89}, {"atom": "O83", "bonds_angstrom": {"Si142": 1.592, "Ga9": 1.824}, "bond_angles_degrees": [125.6], "iao_charge": -0.89, "iao_charge_in_the_clean_stack": -0.85}, {"atom": "O92", "bonds_angstrom": {"Si146": 1.621, "Ga246": 1.893, "Zn50": 2.054}, "bond_angles_degrees": [93.7, 109.6, 135.2], "iao_charge": -0.96, "iao_charge_in_the_clean_stack": -1.03}, {"atom": "O227", "bonds_angstrom": {"Ga246": 1.832, "Zn53": 1.982, "In35": 2.134}, "bond_angles_degrees": [103.3, 118.4, 135.3], "iao_charge": -0.94, "iao_charge_in_the_clean_stack": -1.0}], "new_bonds_angstrom": {"In22–O176": 2.18, "In22–Ga246": 2.49, "Zn47–O103": 2.08, "Zn53–O139": 2.28, "O81–Ga246": 1.95, "O92–Ga246": 1.89, "O227–Ga246": 1.83}, "broken_bonds_angstrom": {"Ga9–O103": 2.47, "In22–O81": 3.68, "In22–O83": 3.16, "In22–O92": 4.0, "In22–O227": 3.55, "Zn42–O176": 3.39, "Zn45–O189": 2.49, "Zn54–O209": 2.42}, "largest_move_of_a_host_atom_angstrom": {"within 5 Å": 1.77, "beyond": 1.08}, "localised_orbitals": [{"eV": 0.55, "spin": "both", "filling": 1.0, "share_on_the_near_atoms": 0.78, "largest_shares": {"Ga246": 0.25, "In22": 0.21, "O206": 0.09, "O209": 0.09}}], "included_correction_for_periodic_images_eV": 0.07, "near_atoms_angstrom": {"Ga246": [0.0, 0.0, 0.0], "O227": [-1.31, -0.67, 1.09], "O92": [1.12, -1.45, -0.48], "O81": [1.32, 0.65, 1.28], "In22": [-0.94, 1.86, -1.36], "Zn50": [2.68, -0.81, 0.69], "Zn53": [-0.5, -2.34, 1.79], "O209": [-2.16, 2.07, 0.35], "Ga9": [2.06, 2.24, 0.66], "O135": [1.25, -1.71, 2.4], "Si146": [1.7, -2.04, -1.88], "In35": [-2.88, 0.63, 1.72], "Ga14": [1.34, -0.01, 3.17], "O103": [3.45, 0.61, -0.57], "O83": [2.08, 2.75, -1.09], "O198": [-3.34, -0.15, -1.62], "O108": [2.58, -0.91, -2.62], "O206": [-1.99, 1.52, -3.02], "O189": [1.02, 3.49, 1.53], "O176": [-0.3, 3.93, -1.14], "Si166": [3.76, 0.06, -2.07], "Si142": [1.23, 3.94, -1.71], "O121": [3.73, 2.46, 1.41], "Zn47": [4.91, 1.97, -0.01]}}, "higher_forms_without_the_electronic_search": {"HSE06": [{"eV_higher": 0.04, "net_spin_moment_mu_B": 0, "new_bonds_angstrom": {"In22–Zn42": 2.44, "In22–O176": 2.21, "Zn42–O101": 2.24, "Zn47–O103": 2.13, "Zn53–O139": 2.21, "O81–Ga246": 1.91, "O92–Ga246": 1.88, "O209–Ga246": 1.84, "O227–Ga246": 1.81}, "broken_bonds_angstrom": {"Ga9–O103": 2.56, "In22–O81": 4.62, "In22–O83": 3.76, "In22–O92": 4.66, "In22–O227": 4.35, "Zn42–O176": 3.24, "Zn42–O209": 3.13}}], "r²SCAN": [{"eV_higher": 0.05, "net_spin_moment_mu_B": 0, "new_bonds_angstrom": {"In22–O176": 2.18, "In22–Ga246": 2.49, "Zn47–O103": 2.09, "O81–Ga246": 1.95, "O92–Ga246": 1.89, "O227–Ga246": 1.83}, "broken_bonds_angstrom": {"Ga9–O103": 2.4, "In22–O81": 3.67, "In22–O83": 3.17, "In22–O92": 4.01, "In22–O227": 3.55, "In37–O139": 2.87, "Zn42–O176": 3.41, "Zn54–O209": 2.36}}, {"eV_higher": 0.12, "net_spin_moment_mu_B": 0, "new_bonds_angstrom": {"In22–Zn42": 3.03, "In22–O176": 2.27, "Zn42–O188": 2.01, "Zn47–O103": 2.08, "Zn53–O139": 2.11, "O81–Ga246": 2.06, "O92–Ga246": 2.03, "O206–Ga246": 1.95, "O209–Ga246": 1.94, "O227–Ga246": 1.85}, "broken_bonds_angstrom": {"Ga9–O103": 2.61, "In22–O81": 4.71, "In22–O83": 3.91, "In22–O92": 5.21, "In22–O206": 2.63, "In22–O227": 4.38, "In37–O139": 2.89, "Zn42–O176": 4.09, "Zn42–O209": 2.94, "Zn46–O188": 2.37, "Zn53–O73": 3.08}}, {"eV_higher": 0.38, "net_spin_moment_mu_B": 0, "new_bonds_angstrom": {"In22–Ga246": 2.4, "Zn53–O139": 2.29, "O81–Ga246": 1.94, "O92–Ga246": 1.87, "O227–Ga246": 1.82}, "broken_bonds_angstrom": {"In22–O81": 3.45, "In22–O92": 3.8, "In22–O227": 3.44}}, {"eV_higher": 1.41, "net_spin_moment_mu_B": 0, "new_bonds_angstrom": {"In31–Ga246": 2.52, "O92–Ga246": 1.95, "O206–Ga246": 2.05, "O227–Ga246": 2.0}, "broken_bonds_angstrom": {"In22–O92": 3.07}}]}}], "charges_tried_and_not_held": {"r²SCAN": {"0": "an electron lay in the stack's own empty states, wholly or in part"}}, "agreement_of_the_functionals": {"formation_energies_of_one_sign": "3 of 3"}, "run_times": ["r²SCAN relaxation in our DFT code, 28 runs (245 to 246 atoms): 64 to 1,234 s each on 16 vCPUs (AMD EPYC, AMD EPYC 9755, Intel Xeon, Intel Xeon 6975P-C).", "search of the defect's forms with the learned potential PET-MAD, 2 runs (246 atoms): 655 to 690 s each on 16 vCPUs (AMD EPYC).", "r²SCAN single point with a search for lower states in our DFT code, 4 runs (245 to 246 atoms): 119 to 990 s each on 16 vCPUs (AMD EPYC, Intel Xeon).", "r²SCAN rough single points on the proposed forms in our DFT code, 7 runs (246 atoms): 81 to 292 s each on 16 vCPUs (AMD EPYC, Intel Xeon).", "relaxations with a learned potential, and not DFT, 6 runs (246 atoms): 11 to 19 s each on one shared H100.", "HSE06 relaxation in our DFT code, 4 runs (245 to 246 atoms): 499 to 1,323 s each on 16 vCPUs (AMD EPYC, AMD EPYC 9755, Intel Xeon, Intel Xeon 6975P-C).", "HSE06 single point with a search for lower states in our DFT code (245 atoms): 36 s on one H200.", "HSE06 relaxation in our DFT code (246 atoms): 1,619 s on 32 vCPUs (Intel Xeon).", "HSE06 single point with a search for lower states in our DFT code, 6 runs (246 atoms): 726 to 5,110 s each on 32 vCPUs (AMD EPYC, Intel Xeon).", "HISS single point with a search for lower states in our DFT code, 3 runs (246 atoms): 753 to 1,796 s each on 32 vCPUs (AMD EPYC, Intel Xeon).", "HISS single point with a search for lower states in our DFT code (245 atoms): 61 s on one H200.", "TASK single point with a search for lower states in our DFT code, 4 runs (245 to 246 atoms): 170 to 480 s each on 16 vCPUs (AMD EPYC, Intel Xeon, Intel Xeon 6975P-C).", "HSE06 relaxation in our DFT code (490 atoms): 28 s on one H200.", "HSE06 relaxation in our DFT code, 3 runs (491 atoms): 58 to 96 s each on one H100."]}